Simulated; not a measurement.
{"formula": "Ba2Cu2ThS5", "space_group": "C2/m", "property": "band gap", "method": {"name": "HSE06, without phonons or spin–orbit coupling, but for the values that name the coupling", "program": "dft", "known_error": "In our tests on 80 compounds of Cu or Ag, HSE06 missed the measured gap by 0.35 eV on average, and was usually too narrow."}, "notes": ["The change that spin–orbit coupling makes to the gap is from HSE06 made self-consistent with it.", "Coordinates of k are in the reciprocal axes of the conventional cell."], "structure": {"cell": {"a": 13.657, "b": 4.128, "c": 9.44, "beta": 115.47}, "sites": [["Ba", "4i", 0.1759, 0, 0.6901], ["Cu", "4i", 0.4471, 0, 0.7014], ["Th", "2a", 0, 0, 0], ["S", "2d", 0, 0.5, 0.5], ["S", "4i", 0.1453, 0, 0.3127], ["S", "4i", 0.3867, 0, 0.0694]], "relaxed_in": "r²SCAN", "starting_structure": "a measured one from the Crystallography Open Database"}, "values": {"band_gap_eV": 1.74, "gap_type": "indirect", "valence_top_at": "Γ", "conduction_bottom_at": "zone-boundary point k = (1, 0, 0)", "least_direct_gap_eV": 1.83, "least_direct_gap_at": "zone-boundary point k = (1, 0, 0)", "band_gap_with_spin_orbit_eV": 1.72, "least_direct_gap_with_spin_orbit_eV": 1.83}, "measured": ["Measured: band gap 1.86 eV (single crystal, single-crystal optical measurement)."], "ground_state": {"method": "r²SCAN", "program": "dft", "energy_above_hull_meV_per_atom": 0, "band_gap_eV": 1.1, "band_gap_with_spin_orbit_eV": 1.09, "magnetic_order": "none"}, "run_times": {"this_property": ["HSE06 single point with band energies (10 atoms, 81 k-points, bands at 4 k-points): 34 s on 16 vCPUs (AMD EPYC).", "HSE06 single point (10 atoms, 24 k-points): 10 s on 16 vCPUs (AMD EPYC).", "HSE06+SOC single point (10 atoms, 24 k-points): 73 s on 16 vCPUs (AMD EPYC).", "Together these used 31 vCPU-minutes."]}}